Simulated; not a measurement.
{"formula": "CrGeSbO6", "space_group": "P4_2nm", "property": "piezoelectric response", "method": {"name": "r²SCAN+U (U = 1 eV on Cr), from the Berry phases and stresses of strained cells, the Born charges and the vibrations at Γ, at 0 K, with those charges from Berry phases, and with the electronic permittivity in HSE06, in its magnetic order and averaged over that order's domains", "program": "dft", "known_error": "In our tests of r²SCAN on three crystals like wurtzite, d₃₃ was 2 to 20% from the measured one, and a soft crystal's coefficients, or those whose electrons' and atoms' parts largely cancel, can be much further off; none of those tests was on a magnet."}, "notes": ["Perturbation theory here doesn't take r²SCAN with spin, so the electronic permittivity, on which k² and g rest in part, is HSE06's. In our tests HSE06's electronic permittivity was 5% below the measured one in MnO, and 7 to 25% below PBEsol+U's in four oxides.", "The coefficients are the independent ones of one structural domain, in Voigt's notation, with x along a and y in the plane of a and b. e is for a held strain, and d for a free crystal. Both change sign in the inverted crystal.", "The values leave out spin–orbit coupling.", "The remaining notes are on the crystal's structure and ground state.", "In our tests on oxides, the gap in r²SCAN with a U missed measured ones by 0.5 eV on average, and was about as often too wide as too narrow.", "r²SCAN+U can choose the wrong magnetic order, or give one to a crystal that really has none."], "caution": "Some of these results are doubtful; see the notes after them.", "values": {"largest_longitudinal_e_C_per_m2": 0.02, "largest_longitudinal_d_pC_per_N": 0.1, "largest_shear_d_pC_per_N": 0.2, "size_of_hydrostatic_d_pC_per_N": 0.0, "largest_longitudinal_g_mV_m_per_N": 0.8, "largest_thickness_coupling_k2_percent": 0.0, "largest_shear_thickness_coupling_k2_percent": 0.0, "largest_clamped_film_e31f_C_per_m2": 0.03, "largest_harvesting_figure_GPa": 0.01, "e_C_per_m2": {"e15": -0.03, "e31": 0.0, "e33": -0.01}, "d_pC_per_N": {"d15": -0.2, "d31": 0.0, "d33": 0.0}, "elastic_constants_GPa": {"C11": 306, "C12": 196, "C13": 153, "C33": 515, "C44": 133, "C66": 237}}, "structure": {"cell": {"a": 4.536, "c": 8.993}, "sites": [["Cr", "2a", 0, 0, 0], ["Ge", "2a", 0, 0, 0.3327], ["Sb", "2a", 0, 0, 0.6668], ["O", "4c", 0.19, 0.19, 0.1725], ["O", "4c", 0.1914, 0.1914, 0.494], ["O", "4c", 0.2018, 0.2018, 0.8328]], "relaxed_in": "r²SCAN+U (U = 1 eV on Cr)", "starting_structure": "a calculated one from the Materials Project"}, "ground_state": {"method": "r²SCAN+U", "program": "dft", "energy_above_hull_meV_per_atom": 0, "magnetic_order": "antiferromagnetic"}, "notes_on_the_results": {"notes": ["The longitudinal e is largest in size along any direction 52° from c, at −0.02 C/m². Of that, +0.01 comes from the electrons with the atoms held, and −0.03 from the atoms' shifts.", "A plate's most nearly longitudinal thickness vibration has a coupling k² of under 0.1%, however the plate is cut. A shear thickness vibration's k² is under 0.1% in any cut.", "In a film that its substrate holds in the plane, the transverse coefficient e₃₁,f, which is the charge on its faces for a stretch in the plane, is up to 0.03 C/m² in size, with the film's normal along any direction 57° from c. The harvesting figure e₃₁,f²/ε is under 0.1 GPa.", "In size, the largest longitudinal d is 0.1 pC/N, along any direction 53° from c. The largest voltage coefficient g of a plate with electrodes on its faces, which is d over the free crystal's permittivity, both along its normal, is 0.8 mV m/N, along any direction 51° from c. The largest shear coefficient of any cut is 0.2 pC/N in size, with the field along any direction normal to c, and the shear in a plane that contains the field. The hydrostatic coefficient, which is the polarisation that an equal pressure on all sides gives, is 0.0 pC/N in size. For a field along the polar axis, in whichever sense gives the larger result, the least of the three principal strain coefficients is 0.0 pC/N. That is no further from zero than its error of 0.8 pC/N, so its sign isn't settled.", "No total e here reaches 0.1 C/m², and two programs' values can differ by 0.02 C/m², so e and the figures that follow from it are rough.", "For comparison, the crystal was relaxed again and calculated wholly in PBEsol, with a U of 2.8 eV on Cr. Its volume there is 0.6% larger. Its gap on the k-mesh is then 1.81 eV. That gives a largest longitudinal e of 0.03 C/m² and d of 0.1 pC/N. That relaxation, and any run in PBEsol with phonons or Berry phases, count in this record's times, but not in its values."]}, "run_times": {"this_property": ["r²SCAN+U finite-difference Γ-point phonons with their ground state (36 atoms, 54 k-points, spin-polarised): 25 min on 16 vCPUs (AMD EPYC).", "r²SCAN+U single point with Berry-phase polarisation, 64 runs (36 atoms, spin-polarised): from 22 s (54 k-points) to 2.8 min (112 k-points) on 16 vCPUs, summing to 94 min.", "HSE06 single point (36 atoms, 12 k-points, spin-polarised): 55 s on 16 vCPUs (AMD EPYC).", "HSE06 DFPT permittivity and Born charges with their ground state (36 atoms, 12 k-points, further k-points of its own for the field's response, spin-polarised): 8.2 min on 32 vCPUs (AMD EPYC).", "PBEsol+U single point (36 atoms, 24 k-points, spin-polarised): 28 s on 4 vCPUs (AMD EPYC).", "PBEsol+U single point (36 atoms, 96 k-points, spin-polarised): 36 s on 16 vCPUs (AMD EPYC).", "PBEsol+U relaxation (36 atoms, 24 k-points, spin-polarised, 6 steps): 21 s on 16 vCPUs (AMD EPYC).", "PBEsol+U single point with band energies, 2 runs (36 atoms, 96 k-points, spin-polarised): 43 s (bands at 20 k-points) and 66 s (bands at 67 k-points) on 16 vCPUs (AMD EPYC).", "PBEsol+U DFPT Γ-point phonons, permittivity and Born charges with their ground state (36 atoms, 54 k-points, further k-points of its own for the field's response, spin-polarised): 5.3 min on 16 vCPUs (AMD EPYC).", "PBEsol+U single point with Berry-phase polarisation, 9 runs (36 atoms, 128 k-points, spin-polarised): 37 to 64 s each on 16 vCPUs, summing to 7.0 min.", "Together these used 40 vCPU-hours."]}}